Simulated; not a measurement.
{"formula": "Ca3WO6", "space_group": "R-3", "property": "point defect", "of": {"defect": "Ca on W's site", "site": ["W", "3b", 0, 0, 0.5]}, "method": {"name": "HSE06 supercell at one k-point, with the atoms held where r²SCAN left them after a search in PBEsol, and corrected for its size", "program": "VASP 6.6.1, with our DFT code for the band gap and the permittivities, and pydefect 0.10.1 for the correction", "known_error": "This sort of defect wasn't checked systematically, but donors' levels deeper than 0.1 eV were 0.3 eV from measured ones on average, and anion vacancies' 0.5 eV; it binds localised holes less deeply than our study in r²SCAN, by up to 2 eV in the widest gaps."}, "notes": ["Each charge's spin was chosen at a k-point that splits degenerate levels, and in PBEsol unless another came close there, so a higher one may be the true one. This Ca has no valence electron left to give once the defect's charge is −4, so at 0 the further holes are on the host's atoms. Only the nearest neighbours are listed, so longer bonds may be left out.", "In such a compound of W, HSE06's gap may be too wide as well as too narrow, and the levels' depths err with it.", "The remaining notes are on the crystal's structure and ground state.", "In a wide-gap oxide of Ti, V, Nb, Ta, Mo or W, the gap in r²SCAN is typically 0 to 15% below the measured edge of absorption, by our tests."], "caution": "Some of these results are doubtful; see the notes after them.", "structure": {"cell": {"a": 9.358, "c": 10.968}, "sites": [["Ca", "18f", 0.0415, 0.2697, 0.2057], ["W", "3a", 0, 0, 0], ["W", "3b", 0, 0, 0.5], ["O", "18f", 0.0261, 0.1773, 0.896], ["O", "18f", 0.0275, 0.1852, 0.4039]], "relaxed_in": "r²SCAN", "starting_structure": "a calculated one from the Alexandria database"}, "values": {"host_band_gap_eV": 4.88, "stable_charges": null, "transition_levels": [{"charges": "+3/+1", "above_valence_band_eV": null, "below_conduction_band_eV": null}, {"charges": "+1/0", "above_valence_band_eV": null, "below_conduction_band_eV": null}, {"charges": "0/-3", "above_valence_band_eV": 2.46, "below_conduction_band_eV": 2.42}, {"charges": "-3/-4", "above_valence_band_eV": 2.97, "below_conduction_band_eV": 1.91}]}, "ground_state": {"method": "r²SCAN", "program": "our DFT code", "energy_above_hull_meV_per_atom": 0, "magnetic_order": "none"}, "notes_on_the_results": {"notes": ["Charges from +4 to −4 were calculated, in a supercell of 80 atoms whose images lie 11.0 Å apart. There, at one mean-value k-point, away from Γ, VASP relaxed 43 defect structures with PBEsol, and then, with r²SCAN, the best at each charge that the defect held. A relaxation stops, often at its first step in the second functional, once it is predicted to gain under 4 meV more in the first or 8 meV in the second, and that gain is counted. One that runs out of steps may have up to 50 meV left. The size correction (after Kumagai and Oba) uses a static permittivity of 12.3 to 14.2 by axis. Of two sites it is on the one that is lowest at a charge of −4, by 0.33 eV in PBEsol. Its other charges were started only there, and on another site its levels may differ.", "VASP then ran HSE06 on eight of the defect's structures and on the perfect cell, with the atoms held. Those are the states that were stable in r²SCAN or might become so, and the hybrid hasn't tested any other charge. The valence-band top is the perfect cell's highest level, moved by r²SCAN's step from its k-point to the true top, and the gap of 4.9 eV is HSE06's by our DFT code. These values leave out spin–orbit coupling, which narrows the ground state's gap by 0.07 eV.", "The study in r²SCAN has these doubts. At a charge of +3, but for the move of the valence-band top to HSE06's, holes are bound hardly more deeply than in the perfect crystal, if at all, and may lie on the host. So that charge isn't counted. At a charge of +1, but for the move of the valence-band top to HSE06's, holes are bound hardly more deeply than in the perfect crystal, if at all, and may lie on the host. So that charge isn't counted. By this method a hole also traps itself in the perfect crystal, by 0.87 eV, so no more than the rest of its depth binds it to the defect. Whether a charge more positive than 0 is stable isn't known, since that turns on an energy that this method can't give. The hybrid ran only on its structures, so a level beside a charge of +3 and +1 isn't settled here either.", "As the Fermi level rises through the gap, the defect's charge seems to go from +3 to +1, then 0, then −3, then −4. (+3/+1) isn't settled: at a charge of +2, a further electron may well be held like the one before it, but this method can't show by how much. Whatever that state's energy, the charges +3 and +1 cross 0.03 eV above the valence-band top and 4.84 eV below the conduction-band bottom. The charge of +1 may not be stable at all, since the state at a charge of +2 may lie lower. (+1/0) isn't settled, and came out 1.21 eV above the valence-band top and 3.67 eV below the conduction-band bottom. (0/−3) lies 2.46 eV above the valence-band top and 2.42 eV below the conduction-band bottom. It takes more than one electron at once (negative U), and there the charge −1 lies 0.79 eV higher and −2 lies 0.34 eV higher. (−3/−4) lies 2.97 eV above the valence-band top and 1.91 eV below the conduction-band bottom.", "Counting from the valence-band top, the study from r²SCAN's energies, in the same gap, has (+3/+1) unsettled at 0.12 eV; (+1/0) at 1.27 eV; (0/−2) at 2.05 eV; (−2/−3) unsettled at 2.29 eV; (−3/−4) at 3.25 eV. That study's energy at a charge of −3 isn't plain r²SCAN's, whose self-interaction tends to spread a carrier. The trapped hole's energy is taken from its orbital, as calculated in the same structure without that carrier. Not all of that study's levels are settled.", "At a charge of −4, it has 6 O at 2.31 Å, where W had 6 O at 1.93 Å. At a charge of −3, with one unpaired electron and 88% of the atoms' spin on two O, it has 6 O at 2.24 to 2.33 Å, where W had 6 O at 1.93 Å. At a charge of 0, it has 5 O at 2.15 to 2.33 Å, where W had 6 O at 1.93 Å (of which 1 O is now 2.81 Å away), and lies 0.3 Å off the site, and one O atom has moved 2.8 Å off its site, and two O have formed a bond of 1.47 Å. At a charge of +1, with one unpaired electron and 93% of the atoms' spin on two O, it has 5 O at 2.10 to 2.33 Å, where W had 6 O at 1.93 Å (of which 1 O is now 2.80 Å away), and lies 0.4 Å off the site, and one O atom has moved 2.8 Å off its site, and two O have formed a bond of 1.47 Å. At a charge of +3, with three unpaired electrons and 92% of the atoms' spin on four O, it has 6 O at 2.16 to 2.43 Å, where W had 6 O at 1.93 Å, and one O atom has moved 2.0 Å off its site, and two O have formed a bond of 1.42 Å.", "At a charge of +3, HSE06 leaves a force of 1.5 eV/Å, net of any in the perfect cell, on an atom, so that state might gain up to some tenths of an eV by relaxing. With self-interaction taken out, the study in r²SCAN traps a hole 3.25 eV from the valence-band top, at a charge of −3. Methods can differ by half an eV or more on such a carrier, even on one structure."]}, "run_times": {"this_property": ["Our DFT code, r²SCAN single point (20 atoms, 54 k-points): 12 s on 4 vCPUs (AMD EPYC).", "Our DFT code, HSE06 single point with band energies (20 atoms, 3×3×3 k-mesh, bands at 2 k-points): 48 s on 16 vCPUs (AMD EPYC).", "Our DFT code, r²SCAN single point with band energies (20 atoms, 81 k-points, bands at 4 k-points): 12 s on 4 vCPUs (AMD EPYC).", "Our DFT code, r²SCAN DFPT Γ-point phonons, permittivity and Born charges with their ground state (20 atoms, 54 k-points, further k-points of its own for the field's response): 42 s on 16 vCPUs (AMD EPYC).", "pydefect, finite-size charge corrections, 58 runs: 2 to 5 s each on 4 vCPUs, summing to 2.4 min.", "Its runs, timed or not, include those on the perfect crystal, and the semilocal search for the defect's structures."]}}